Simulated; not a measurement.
{"subject": "GaAlAs₂ with Be on 6.25% of the Ga sites (6.8×10²⁰ cm⁻³)", "series": ["Dopants on 6.25% of the Ga sites of GaAlAs₂ (6.8×10²⁰ cm⁻³)", "Be on Ga in GaAlAs₂"], "host": {"name": "GaAlAs₂", "space_group": "P-4m2", "conventional_vectors_ang": {"a": [0.0, -4.014, 0.0], "b": [4.014, 0.0, 0.0], "c": [0.0, 0.0, 5.669]}, "about": "Its lattice was relaxed beforehand in our DFT code, with r²SCAN. It's an ordered model of an alloy whose real crystals are usually disordered.", "conduction_edge_at": "R", "valence_edge_at": "Γ"}, "cell": {"about": "One neutral dopant in a periodic cell with the undoped lattice, so the dopants form an ordered array, all of them substitutional, with no pairs, clusters or compensating defects. It doesn't show whether so much can be dissolved, or how much of it would be active in a real sample. In particular, one neutral dopant can't form a negative DX centre by taking another's electron.", "formula": "Ga15Al16As32Be", "nearest_dopants_apart_ang": 11.4, "vectors_ang": [[8.028, 8.028, 0.0], [-8.028, 8.028, 0.0], [0.0, 8.028, 11.338]]}, "structure": {"method": "r²SCAN in VASP 6.6.1 (our patched build), on a k-mesh of 3×3×3, through Γ, with our own optimiser. PBEsol first relaxed 6 starts with no symmetry in a cell of 64 atoms: the dopant on its site, with its neighbours moved out or in, with a bond broken in either of two ways, and shaken. r²SCAN then relaxed the lowest few there, each with the symmetry that it nearly had, and the best once more with no symmetry and a bond stretched. A form with less symmetry is taken only if it's lower by about 0.03 eV. In r²SCAN, a dopant whose valence differs from the replaced atom's began with a moment, and unless one is given lost it, or was lower without it. A hybrid's own relaxation, which wasn't run, might trap a carrier that this leaves free.", "site": "Ga site, beside 4 As", "point_group": "-42m", "keeps_the_site's_symmetry": true, "dopant's_move_ang": 0.0, "bonds_ang": ["As 2.305", "As 2.305", "As 2.305", "As 2.305"], "the_replaced_atom's_bonds_ang": ["As 2.460", "As 2.460", "As 2.460", "As 2.460"], "atoms_near_the_dopant_ang": ["Be 0.000 0.000 0.000", "As 0.000 1.880 1.335", "As -1.880 0.000 -1.335", "As 1.880 0.000 -1.335", "As 0.000 -1.880 1.335", "Al 1.964 1.999 2.797", "Al 1.999 -1.964 -2.797", "Al -1.999 1.964 -2.797", "Ga 0.000 3.959 0.026", "Al 1.999 1.964 -2.797", "Ga 3.959 0.000 -0.026", "Al -1.964 -1.999 2.797", "Ga -3.959 0.000 -0.026", "Al -1.964 1.999 2.797", "Al -1.999 -1.964 -2.797", "Ga 0.000 -3.959 0.026", "Al 1.964 -1.999 2.797"]}, "lattice_strain": {"method": "r²SCAN in VASP 6.6.1 (our patched build): the doped cell's stress, less the undoped cell's and corrected for the plane waves' cutoff and the forces left on its atoms, over the host's stiffness. This is the strain that would free the cell, to first order, averaged over the dopant's orientations. It includes the free carriers' own effect. The bands below are at the undoped lattice, and the gap's further change is the undoped host's under this strain, in r²SCAN.", "known_error": "Against measured lattices, for 17 dopants in Si, Ge, diamond, GaAs, GaSb and two oxides, the median error in the strain over the dopants' density was 0.25 Å³, or 9%, with every sign right, which passed our check. In those oxides, Nb's in SrTiO₃ was 1% too large, and Sn's in In₂O₃ 37% too small. It has no layered host.", "mean_linear_strain_percent": -0.264, "by_axis_percent": {"across c": -0.287, "along c": -0.218}, "linear_strain_over_the_dopants'_density_ang3": -3.86, "gap's_further_change_eV": 0.024}, "bands": {"method": "Each method is a self-consistent run in VASP 6.6.1 (our patched build) on the structure above, with a Gaussian smearing of 0.08 eV and no spin–orbit coupling. Our own script unfolds its orbitals by projecting them on the host's Bloch states. A doped cell's band edge is where most of the weight of the host's edge state has gone, so the dopant's own states may lie in the gap beyond it. Where the dopant splits degenerate states, an edge or valley is the mean of those that fold onto one k-point of the cell. Changes are from the same cell with no dopant, and an edge's own shift is against the mean potential at the cores of the host's atoms beyond the dopant's neighbours. A share on an atom is that of the weight within all the atoms' spheres. Carriers count as free where over half of their orbital (or 35%, if that gives a whole number of them) lies on the host's few states nearest the edge, or nearly all on its nearest dozen, and the edge itself holds some. Two filled orbitals that share one such state evenly count as one. The plane waves reach 430 eV, with the PAW files Al_GW, As_GW, Be_GW and Ga_d_GW. The undoped host's Fermi surface for that many carriers comes from fine k-meshes of its primitive cell, in the same method, at 0 K, and gives the rigid bands' values. The unfolded band's shift and slope at 4 pairs of k-points then give the values with the dopant, and those with the same carriers in a uniform background in its place. Those points lie away from the array's Bragg planes, on HSE06's surface for the nearest of 0.5, 1, 2 or 3 carriers in the cell. An ordered array also slows an orbital just by mixing in the host's states that it folds nearby, as a random alloy wouldn't. So the slope is divided by that which the same mixture of up to 14 of the nearest would have in the rigid bands. The Fermi level and the edges keep the array's repulsion between those states, except among nearly level ones, whose mean is taken. The optical mass is ne²/ε₀ωp², with ωp unscreened, so a measured plasma edge lies lower by about √ε∞. It has no enhancement by phonons. None of these functionals has the carriers' dynamical screening, which narrows a real doped crystal's gap, and only the hybrid has part of their exchange. The absorption edge is the lowest vertical transition that the carriers don't block, whether or not it's allowed, with no excitons or band tails. The band that holds no carriers is taken to shift as its edge does. The array folds host states near the valence edge onto each other, and the dopant's self-consistent potential mixes them. The scattering potential is the root-mean-square matrix element between those that first become nearly level, about 0.21 eV from the edge and 0.55 Å⁻¹ apart, times the cell's volume. Where a second band is nearly level at the same wavevector, the mean includes the element with it too, which may be zero by symmetry. In the Born approximation the rate of scattering between them goes as its square. It isn't a mobility, and says nothing of scattering between other states. It's left out where the dopant mixes them strongly with further levels.", "known_error": "The masses missed our check against measured plasma energies: for 10 pairs of host and dopant, HSE06's median error was 32%, and the meta-GGAs' 19 to 34%. In HSE06, Mo in In₂O₃ got no mass, and counts as a miss. P in Ge was within 1%, Sn in In₂O₃ about 10% too light, C in GaAs 45% too heavy, and Nb in SrTiO₃ 65% too light. Two labs' masses for Al in ZnO themselves differ by a factor of 1.8. The rise of the absorption edge, or of the Fermi level over the valence edge, missed our check: for 10 donors in oxides and GaN, HSE06's was always above the measured one, by a median of 0.24 eV, or 82%, and the meta-GGAs' by 0.23 to 0.29 eV. It had the right order in 39 of the 41 pairs of one lab's samples that differ by over 0.05 eV. The gap's narrowing by carriers missed our check: for Si in β-Ga₂O₃ and Zn in GaAs, HSE06 gave only about 12% of that inferred from measurements, and the meta-GGAs about 5%. In our tests on F in ZnO and Al in Si, a cutoff of 620 eV with finer grids moved the meta-GGAs' change of gap, Fermi level and mass by at most 1%. For Al in 54 atoms of Si, a finer k-mesh moved HSE06's by 3%, 1% and under 1%. The array's shape matters. For 147 dopants in two shapes of cell, scaled to one concentration, r²SCAN's change of gap differed by a median of 0.012 eV (28% of it), and for one in ten by over 0.04 eV, or more than its own size. Between two shapes of cell, for 120 donors and acceptors in r²SCAN, the dopant's effect on the Fermi level differed by a median of 0.006 eV (2% of its depth), and for one in ten by over 0.04 eV (9%). Its effect on the mass differed by under 4% of the mass for nine in ten.", "HSE06, a screened hybrid": {"k_mesh": "2×2×2, shifted off Γ", "spin": "It was run without spin.", "outcome": "Each dopant gives 1 free hole to the host's valence band, or 6.8×10²⁰ cm⁻³.", "undoped_gap_eV": 1.825, "gap_change_eV": -0.004, "conduction_edge": {"shift_eV": 0.081, "weight_kept_percent": 95, "on_the_dopant_percent": 0.6, "split_between": [{"shift_eV": 0.047, "weight_percent": 73}, {"shift_eV": 0.192, "weight_percent": 23}]}, "valence_edge": {"shift_eV": 0.085, "weight_kept_percent": 99, "on_the_dopant_percent": 0.7}, "next_valleys": [{"band": "conduction", "at": "Γ", "from_the_edge_when_undoped_eV": 0.051, "change_eV": 0.0}, {"band": "conduction", "at": "0.94 of the way from Γ to M", "from_the_edge_when_undoped_eV": 0.254, "change_eV": -0.015}], "free_holes": {"with_the_dopant": {"fermi_level_below_the_valence_edge_eV": 0.193, "fermi_level_below_the_conduction_edge_eV": 2.014, "optical_mass_in_electron_masses": 0.465, "unscreened_plasma_energy_eV": 1.42}, "undoped_in_a_uniform_background": {"gap_change_eV": -0.014, "fermi_level_below_the_valence_edge_eV": 0.2, "absorption_edge's_rise_eV": 0.237, "optical_mass_in_electron_masses": 0.463, "unscreened_plasma_energy_eV": 1.43}, "undoped_with_rigid_bands": {"fermi_level_below_the_valence_edge_eV": 0.188, "absorption_edge's_rise_eV": 0.244, "optical_mass_in_electron_masses": 0.465, "optical_mass_by_axis": {"across c": 0.466, "along c": 0.463}, "unscreened_plasma_energy_eV": 1.42, "states_at_the_fermi_level_per_eV_cm3": 5.7e+21}}, "band_at_the_fermi_surface": {"slope_over_the_undoped_band's": 1.0, "at_each_pair_of_k_points": [1.01, 1.0, 1.0, 0.99], "with_only_the_seven_nearest_put_down_to_the_array": 1.0, "with_the_array's_own_slowing": 0.99, "weight_kept_percent": 99, "on_the_dopant_percent": 0.8, "mostly_in_its_shell": "p", "on_the_replaced_atom_when_undoped_percent": 0.9}, "scattering_potential_for_holes_eV_ang3": 17.0, "notes": ["It's given no absorption edge with the dopant, since the conduction band wasn't followed at that transition's k-point."]}, "r²SCAN, a meta-GGA": {"k_mesh": "5×5×5, through Γ", "spin": "It was run without spin.", "outcome": "Each dopant gives 1 free hole to the host's valence band, or 6.8×10²⁰ cm⁻³.", "undoped_gap_eV": 1.448, "gap_change_eV": 0.023, "conduction_edge": {"shift_eV": 0.079, "weight_kept_percent": 95, "on_the_dopant_percent": 0.5, "split_between": [{"shift_eV": 0.036, "weight_percent": 50}, {"shift_eV": 0.077, "weight_percent": 27}, {"shift_eV": 0.202, "weight_percent": 18}]}, "valence_edge": {"shift_eV": 0.056, "weight_kept_percent": 99, "on_the_dopant_percent": 0.6}, "next_valleys": [{"band": "conduction", "at": "Γ", "from_the_edge_when_undoped_eV": 0.074, "change_eV": 0.003}, {"band": "conduction", "at": "0.94 of the way from Γ to M", "from_the_edge_when_undoped_eV": 0.304, "change_eV": -0.013}], "free_holes": {"with_the_dopant": {"fermi_level_below_the_valence_edge_eV": 0.179, "fermi_level_below_the_conduction_edge_eV": 1.65, "optical_mass_in_electron_masses": 0.483, "unscreened_plasma_energy_eV": 1.4}, "undoped_in_a_uniform_background": {"gap_change_eV": 0.013, "fermi_level_below_the_valence_edge_eV": 0.185, "absorption_edge's_rise_eV": 0.259, "optical_mass_in_electron_masses": 0.481, "unscreened_plasma_energy_eV": 1.4}, "undoped_with_rigid_bands": {"fermi_level_below_the_valence_edge_eV": 0.186, "absorption_edge's_rise_eV": 0.25, "optical_mass_in_electron_masses": 0.479, "optical_mass_by_axis": {"across c": 0.479, "along c": 0.478}, "unscreened_plasma_energy_eV": 1.4, "states_at_the_fermi_level_per_eV_cm3": 5.9e+21}, "rigid_bands'_change_with_spin_orbit_coupling": {"fermi_level's_depth_eV": 0.087, "optical_mass_percent": 24}}, "band_at_the_fermi_surface": {"slope_over_the_undoped_band's": 0.99, "at_each_pair_of_k_points": [0.99, 0.99, 0.99, 1.0], "with_only_the_seven_nearest_put_down_to_the_array": 0.99, "with_the_array's_own_slowing": 0.98, "weight_kept_percent": 99, "on_the_dopant_percent": 0.8, "mostly_in_its_shell": "p", "on_the_replaced_atom_when_undoped_percent": 0.9}, "scattering_potential_for_holes_eV_ang3": 15.0, "notes": ["It's given no absorption edge with the dopant, since the conduction band wasn't followed at that transition's k-point."]}, "TASK, a meta-GGA made for band gaps": {"k_mesh": "5×5×5, through Γ", "spin": "It was run without spin.", "outcome": "Each dopant gives 1 free hole to the host's valence band, or 6.8×10²⁰ cm⁻³.", "undoped_gap_eV": 1.996, "gap_change_eV": 0.013, "conduction_edge": {"shift_eV": 0.079, "weight_kept_percent": 93, "on_the_dopant_percent": 0.3, "split_between": [{"shift_eV": 0.04, "weight_percent": 50}, {"shift_eV": 0.108, "weight_percent": 38}]}, "valence_edge": {"shift_eV": 0.065, "weight_kept_percent": 99, "on_the_dopant_percent": 0.6}, "next_valleys": [{"band": "conduction", "at": "Γ", "from_the_edge_when_undoped_eV": 0.16, "change_eV": 0.004}, {"band": "conduction", "at": "0.94 of the way from Γ to M", "from_the_edge_when_undoped_eV": 0.352, "change_eV": -0.007}], "free_holes": {"with_the_dopant": {"fermi_level_below_the_valence_edge_eV": 0.185, "fermi_level_below_the_conduction_edge_eV": 2.194, "optical_mass_in_electron_masses": 0.478, "unscreened_plasma_energy_eV": 1.4}, "undoped_in_a_uniform_background": {"gap_change_eV": 0.015, "fermi_level_below_the_valence_edge_eV": 0.192, "optical_mass_in_electron_masses": 0.475, "unscreened_plasma_energy_eV": 1.41}, "undoped_with_rigid_bands": {"fermi_level_below_the_valence_edge_eV": 0.192, "optical_mass_in_electron_masses": 0.473, "optical_mass_by_axis": {"across c": 0.475, "along c": 0.471}, "unscreened_plasma_energy_eV": 1.41, "states_at_the_fermi_level_per_eV_cm3": 5.7e+21}}, "band_at_the_fermi_surface": {"slope_over_the_undoped_band's": 0.99, "at_each_pair_of_k_points": [0.99, 0.99, 0.99, 0.99], "with_only_the_seven_nearest_put_down_to_the_array": 0.99, "with_the_array's_own_slowing": 0.98, "weight_kept_percent": 98, "on_the_dopant_percent": 0.8, "mostly_in_its_shell": "p", "on_the_replaced_atom_when_undoped_percent": 0.9}, "scattering_potential_for_holes_eV_ang3": 15.0}, "LAK, a meta-GGA made for gaps and bonding": {"k_mesh": "5×5×5, through Γ", "spin": "It was run without spin.", "outcome": "Each dopant gives 1 free hole to the host's valence band, or 6.8×10²⁰ cm⁻³.", "undoped_gap_eV": 1.811, "gap_change_eV": 0.009, "conduction_edge": {"shift_eV": 0.071, "weight_kept_percent": 94, "on_the_dopant_percent": 0.4, "split_between": [{"shift_eV": 0.037, "weight_percent": 50}, {"shift_eV": 0.095, "weight_percent": 39}]}, "valence_edge": {"shift_eV": 0.063, "weight_kept_percent": 99, "on_the_dopant_percent": 0.7}, "next_valleys": [{"band": "conduction", "at": "Γ", "from_the_edge_when_undoped_eV": 0.143, "change_eV": 0.003}, {"band": "conduction", "at": "0.94 of the way from Γ to M", "from_the_edge_when_undoped_eV": 0.248, "change_eV": -0.003}], "free_holes": {"with_the_dopant": {"fermi_level_below_the_valence_edge_eV": 0.179, "fermi_level_below_the_conduction_edge_eV": 1.999, "optical_mass_in_electron_masses": 0.497, "unscreened_plasma_energy_eV": 1.38}, "undoped_in_a_uniform_background": {"gap_change_eV": 0.009, "fermi_level_below_the_valence_edge_eV": 0.185, "absorption_edge's_rise_eV": 0.216, "optical_mass_in_electron_masses": 0.495, "unscreened_plasma_energy_eV": 1.38}, "undoped_with_rigid_bands": {"fermi_level_below_the_valence_edge_eV": 0.185, "absorption_edge's_rise_eV": 0.211, "optical_mass_in_electron_masses": 0.493, "optical_mass_by_axis": {"across c": 0.493, "along c": 0.493}, "unscreened_plasma_energy_eV": 1.38, "states_at_the_fermi_level_per_eV_cm3": 5.9e+21}}, "band_at_the_fermi_surface": {"slope_over_the_undoped_band's": 0.99, "at_each_pair_of_k_points": [0.99, 0.99, 0.99, 0.99], "with_only_the_seven_nearest_put_down_to_the_array": 0.99, "with_the_array's_own_slowing": 0.98, "weight_kept_percent": 99, "on_the_dopant_percent": 0.9, "mostly_in_its_shell": "p", "on_the_replaced_atom_when_undoped_percent": 0.9}, "scattering_potential_for_holes_eV_ang3": 15.0, "notes": ["It's given no absorption edge with the dopant, since the conduction band wasn't followed at that transition's k-point."]}, "agreement": "The methods agree on the number of free carriers. At the undoped lattice the gap changes by no more than 0.01 eV in HSE06 and LAK, and widens in r²SCAN and TASK. Against the rigid bands', the optical mass changes by no more than 8% in HSE06, r²SCAN, TASK and LAK."}, "run_times": ["PBEsol relaxation of a doped cell in VASP, 6 runs (64 atoms): 168 to 577 s each on 8 vCPUs (AMD EPYC, Intel Xeon).", "r²SCAN relaxation of a doped cell in VASP, 2 runs (64 atoms): 1,579 to 3,169 s each on 32 vCPUs (AMD EPYC).", "r²SCAN bands of the doped cell in VASP (64 atoms): 974 s on 32 vCPUs (Intel Xeon).", "r²SCAN stress of the doped cell in VASP (64 atoms): 2,465 s on 32 vCPUs (AMD EPYC).", "r²SCAN stress of the undoped cell in VASP (64 atoms): 1,414 s on 32 vCPUs (AMD EPYC).", "r²SCAN bands of the undoped cell in VASP (64 atoms): 2,496 s on 32 vCPUs (Intel Xeon).", "r²SCAN bands of the undoped cell with carriers in a uniform background in VASP (64 atoms): 1,301 s on 32 vCPUs (AMD EPYC).", "TASK bands of the doped cell in VASP (64 atoms): 1,388 s on 32 vCPUs (Intel Xeon).", "TASK bands of the undoped cell in VASP (64 atoms): 1,316 s on 32 vCPUs (AMD EPYC).", "TASK bands of the undoped cell with carriers in a uniform background in VASP (64 atoms): 1,671 s on 32 vCPUs (AMD EPYC).", "LAK bands of the doped cell in VASP (64 atoms): 1,566 s on 32 vCPUs (AMD EPYC).", "LAK bands of the undoped cell in VASP (64 atoms): 1,797 s on 32 vCPUs (AMD EPYC).", "LAK bands of the undoped cell with carriers in a uniform background in VASP (64 atoms): 1,262 s on 32 vCPUs (Intel Xeon).", "HSE06 bands of the doped cell in VASP (64 atoms): 3,881 s on 32 vCPUs (AMD EPYC).", "HSE06 bands of the undoped cell in VASP (64 atoms): 8,037 s on 32 vCPUs (Intel Xeon).", "HSE06 bands of the undoped cell with carriers in a uniform background in VASP (64 atoms): 7,424 s on 32 vCPUs (Intel Xeon)."]}